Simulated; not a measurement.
{"formula": "Sr8Bi5I", "space_group": "I-4", "property": "electric field gradients and quadrupole couplings", "method": {"name": "r²SCAN+rVV10", "program": "dft", "known_error": "In our tests on 74 crystals, 83 quadrupole couplings of various elements lay typically 10% from the measured ones, and within 25% four times in five, though small ones can be far off."}, "notes": ["The gradients are for atoms at rest. Vzz is the tensor's principal value of largest size. A coupling is the size of eQVzz/h, for the isotope's tabulated quadrupole moment Q (Stone, IAEA, INDC(NDS)-0833, 2021, and for Bi arXiv:2503.19488). A site's number counts its element's sites in the structure's order. The gradients are calculated with harder PAW data than usual, which can change the gradients at elements other than Bi by about a tenth.", "Spin–orbit coupling is left out, which can move the gradients at and beside Bi and I. In our tests it moved some heavy elements' by next to nothing, and Bi's in Bi₂Se₃ by over half.", "The remaining notes are on the crystal's structure and ground state.", "The ground state's two gaps alone don't show whether spin–orbit coupling has inverted the bands.", "Without spin–orbit coupling, the gap in r²SCAN+rVV10 of a compound of Pb, Bi or Po can be far wider than the real one, as it is in PbTe and Bi₂Te₃.", "With spin–orbit coupling a gap in r²SCAN+rVV10 is usually too narrow, unless the bands are inverted, so it needn't be nearer the real one than the gap without."], "values": {"sites": {"Sr1": {"Vzz_1e21_V_per_m2": 5.27, "asymmetry": 0.53, "isotope": "87Sr", "quadrupole_coupling_size_MHz": 38.9, "highest_NQR_line_MHz": 6.33}, "Sr2": {"Vzz_1e21_V_per_m2": 3.9, "asymmetry": 0.24, "isotope": "87Sr", "quadrupole_coupling_size_MHz": 28.8, "highest_NQR_line_MHz": 4.77}, "Bi1": {"Vzz_1e21_V_per_m2": 14.2, "asymmetry": 0.0, "Vzz_axis": "along c", "isotope": "209Bi", "quadrupole_coupling_size_MHz": 145, "highest_NQR_line_MHz": 24.2}, "Bi2": {"Vzz_1e21_V_per_m2": 14.9, "asymmetry": 0.75, "Vzz_axis": "at 89° to its shortest bond (to Sr)", "isotope": "209Bi", "quadrupole_coupling_size_MHz": 152, "highest_NQR_line_MHz": 24.1}, "I": {"Vzz_1e21_V_per_m2": 0.92, "asymmetry": 0.0, "isotope": "127I", "quadrupole_coupling_size_MHz": 15.3, "highest_NQR_line_MHz": 4.59}}}, "structure": {"cell": {"a": 10.13, "c": 10.132}, "sites": [["Sr", "8g", 0.0738, 0.1678, 0.3017], ["Sr", "8g", 0.0748, 0.3151, 0.9326], ["Bi", "2a", 0, 0, 0], ["Bi", "8g", 0.1318, 0.2492, 0.6175], ["I", "2c", 0, 0.5, 0.25]], "relaxed_in": "r²SCAN+rVV10", "starting_structure": "a calculated one from the Alexandria database"}, "ground_state": {"method": "r²SCAN+rVV10", "program": "dft", "energy_above_hull_meV_per_atom": 0, "magnetic_order": "none"}, "notes_on_the_results": {"notes": ["By Löwdin's projections, Bi1's p orbital along the axis of Vzz holds 1.30 electrons, and the two across it 1.35 each on average; Bi2's p orbital along the axis of Vzz holds 1.32 electrons, and the two across it 1.35 each on average. These counts move charge from anions to cations, so they compare only between sites with like neighbours, and to about 0.03 electron. In our tests an imbalance of under 0.2 electron followed the gradient poorly."]}, "run_times": {"this_property": ["r²SCAN+rVV10 single point with electric field gradients (14 atoms, 72 k-points, 800 eV cutoff): 1.7 min on 4 vCPUs (Intel Xeon).", "r²SCAN+rVV10 single point (14 atoms, 72 k-points): 68 s on 4 vCPUs (Intel Xeon).", "Together these used 11 vCPU-minutes."]}}